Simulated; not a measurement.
{"formula": "ZrCu2Zn", "space_group": "Fm-3m", "property": "phonon-limited electrical resistivity", "method": {"name": "Harmonic phonons and their coupling to the electrons by linear response in r²SCAN, without spin–orbit coupling, and then the Boltzmann equation, whose result our own script scales to the converged plasma energy", "program": "dft", "known_error": "In our tests it gave 0.35 to 1.6 times the measured resistivities of 37 compounds, and typically 0.85 times."}, "notes": ["The mesh of phonons stands for a supercell 13 Å wide. The electrons' smearing of 0.4 eV, with which the phonons were calculated, can hide a weak charge-density wave. For the sums over the Fermi surface, the phonons and their coupling were interpolated onto a much denser mesh.", "The wire is a square one along an edge of the cubic cell, whose walls scatter every electron diffusely. Wires in other directions may differ: in our two tests on cubic metals, they gave up to 7% more in NiAl, and about twice as much in ReO₃.", "In our tests on 20 superconductors, λ in r²SCAN was typically 1.5 times the value inferred from experiment."], "caution": "Some of these results are doubtful; see the notes after them.", "values": {"resistivity_300K_microohm_cm": 20, "resistivity_rise_300K_percent_per_K": 0.35, "resistivity_77K_microohm_cm": 3.9, "resistivity_of_8nm_wire_along_best_of_three_axes_300K_microohm_cm": 34, "current_weighted_mean_free_path_300K_nm": 7.8, "drude_lifetime_300K_fs": 12, "electronic_thermal_conductivity_by_wiedemann_franz_300K_W_per_m_K": 36, "plasma_energy_eV": 4.5, "root_mean_square_fermi_speed_1e6_m_per_s": 0.6, "states_of_both_spins_at_fermi_level_per_eV_per_atom": 0.31, "electron_phonon_coupling_lambda": 0.34, "transport_electron_phonon_coupling": 0.35, "phonon_energy_below_which_half_of_the_transport_coupling_lies_meV": 9.7, "phonon_energy_below_which_half_of_the_resistivity_at_77K_lies_meV": 8.5}, "structure": {"cell": {"a": 6.16}, "sites": [["Zr", "4a", 0, 0, 0], ["Cu", "8c", 0.25, 0.25, 0.25], ["Zn", "4b", 0.5, 0.5, 0.5]], "relaxed_in": "r²SCAN", "starting_structure": "a measured one from the Crystallography Open Database"}, "ground_state": {"method": "r²SCAN", "program": "dft", "energy_above_hull_meV_per_atom": 0, "magnetic_order": "none"}, "notes_on_the_results": {"notes": ["In μΩ cm, the resistivity is 1207 times the transport coupling, λ_tr, over the square of the plasma energy in eV, times 0.97 for how fully 300 K excites the phonons, and times 0.99 for the rest: the current favours the states that scatter least, and the bands change within kT of the Fermi level. The rise with temperature and the value at 77 K are by Ziman's formula, which at 77 K lay 10 to 80% above the full Boltzmann equation in our tests.", "The mean free path isn't scaled to the converged plasma energy, and its convergence with the mesh for the Fermi surface wasn't checked. With an eighth of the points on the mesh for the Fermi surface, the resistivity comes out within 1%, and the wire's differs by 1%. The full mesh's density of states is within 3% of the converged one. The phonons' own mesh wasn't refined. The phonons were calculated directly at none of the wavevectors that would double the primitive cell, so an instability there could be missed."]}, "run_times": {"this_property": ["r²SCAN single point (4 atoms, 6×6×6 k-mesh): 3 s on 4 vCPUs (AMD EPYC 9R45).", "r²SCAN relaxation, 2 runs (4 atoms, 2 steps): 3 s (9×9×9 k-mesh) and 6 s (15×15×15 k-mesh) on 4 vCPUs.", "r²SCAN DFPT electron–phonon coupling with its ground state, Boltzmann resistivity and Eliashberg equations (4 atoms, 9×9×9 k-mesh, 3×3×3 q-mesh, 22×22×22 fine k- and q-mesh): 7.1 min on 16 vCPUs (AMD EPYC).", "Together these used 1.9 vCPU-hours."]}}